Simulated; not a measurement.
{"formula": "Ba2ZrSnO6", "space_group": "Fm-3m", "property": "Seebeck coefficient against doping and temperature", "of": {"carriers": "electrons"}, "method": {"name": "Boltzmann equation at a constant relaxation time, on r²SCAN's bands with spin–orbit coupling", "program": "The DFT code and BoltzTraP2 26.3.1", "known_error": "In our only tests with gaps over 1 eV in r²SCAN, on three oxides and TiCoSb, whose gaps reach 2.2 eV, it fell short of all 14 measured coefficients, typically by a third."}, "notes": ["BoltzTraP2 interpolated the bands from 75 k-points that symmetry leaves distinct, and misses further points near the edges by about 1 meV.", "Each mass is that of one parabolic band with as many electrons and the same conductivity or Seebeck coefficient.", "While one sign of carrier conducts, the coefficient depends on how the relaxation time changes with energy, and not on its length. The second set of values has scattering in proportion to the density of states, which in doped crystals missed measurements by more, nearly always falling short, and sometimes had the wrong sign.", "Doping only moves the Fermi level in the static crystal's bands, which is crude at 10²¹ per cm³. Phonon drag and polarons are left out, and whether the crystal can be so doped or so heated isn't calculated.", "The remaining notes are on the crystal's structure and ground state.", "The gap in r²SCAN is typically 20 to 30% too narrow, by our tests."], "caution": "Some of these results are doubtful; see the notes after them.", "structure": {"cell": {"a": 8.332}, "sites": [["Ba", "8c", 0.25, 0.25, 0.25], ["Zr", "4a", 0, 0, 0], ["Sn", "4b", 0.5, 0.5, 0.5], ["O", "24e", 0.2514, 0, 0]], "relaxed_in": "r²SCAN", "starting_structure": "a calculated one from the Materials Project"}, "values": {"net_doping_per_cm3": [1e+18, 1e+19, 1e+20, 1e+21], "seebeck_coefficient_microvolt_per_K": {"300 K": [-488, -292, -120, -42], "600 K": [-585, -388, -202, -86], "900 K": [-660, -462, -272, -131]}, "seebeck_coefficient_with_scattering_by_density_of_states_microvolt_per_K": {"300 K": [-437, -244, -84, 42], "600 K": [-525, -328, -142, 18], "900 K": [-581, -383, -190, -19]}, "conductivity_over_relaxation_time_1e18_per_ohm_m_s": {"300 K": [0.059, 0.59, 5.8, 43], "600 K": [0.055, 0.55, 5.3, 37], "900 K": [0.045, 0.45, 4.3, 31]}, "fermi_level_above_the_conduction_band_bottom_eV": {"300 K": [-0.08, -0.02, 0.07, 0.3], "600 K": [-0.22, -0.1, 0.04, 0.26], "900 K": [-0.4, -0.22, -0.03, 0.21]}, "conductivity_mass_in_electron_masses": {"300 K": [0.47, 0.48, 0.49, 0.65], "600 K": [0.51, 0.51, 0.53, 0.75], "900 K": [0.63, 0.63, 0.65, 0.92]}, "seebeck_mass_in_electron_masses": {"300 K": [0.96, 0.96, 0.97, 1.4], "600 K": [1.0, 1.0, 1.1, 1.5], "900 K": [1.2, 1.2, 1.3, 1.7]}, "highest_power_factor_over_relaxation_time_1e10_W_per_m_K2_s": {"300 K": 8.3, "600 K": 27, "900 K": 53}, "doping_at_that_power_factor_per_cm3": {"300 K": 9e+19, "600 K": 1e+21, "900 K": 1e+21}, "seebeck_coefficient_at_that_power_factor_microvolt_per_K": {"300 K": -130, "600 K": -86, "900 K": -131}, "with_a_coefficient_of_at_least_100_microvolt_per_K": {"highest_power_factor_over_relaxation_time_1e10_W_per_m_K2_s": {"600 K": 27}, "doping_at_that_power_factor_per_cm3": {"600 K": 6e+20}, "seebeck_coefficient_at_that_power_factor_microvolt_per_K": {"600 K": -100}}, "gap_of_these_bands_eV": 4.79}, "ground_state": {"method": "r²SCAN", "program": "dft", "energy_above_hull_meV_per_atom": 0, "magnetic_order": "none"}, "notes_on_the_results": {"notes": ["The bands have a gap of 4.79 eV, against a gap of 4.79 eV without spin–orbit coupling.", "Within 0.3 eV of their bottom, the conduction bands have minima at X (3 valleys) and at Γ (one valley, shared by 2 bands, 0.27 eV higher). Valleys with a barrier of under 15 meV between them count as one.", "The highest power factor is sought among the dopings of 10¹⁷ to 10²¹ per cm³ that give the coefficient the carriers' own sign, and leave the Fermi level within 0.5 eV of the gap. At 600 and 900 K it is still rising at one of those limits. At 600 K its coefficient is under 100 μV/K in size, so the carriers' own conduction of heat would leave a poor thermoelectric."]}, "run_times": {"this_property": ["r²SCAN+SOC single point with band energies, 2 runs (10 atoms, 4×4×4 k-mesh): 20 s (bands at 16 k-points) and 21 s (bands at 20 k-points) on 4 vCPUs (Intel Xeon).", "r²SCAN+SOC single point with band energies (10 atoms, 4×4×4 k-mesh, bands at 63 k-points): 14 s on 16 vCPUs (Intel Xeon).", "BoltzTraP2, band interpolation and Boltzmann transport (10 atoms, 15 bands, 75 irreducible k-points): 10 s on 4 vCPUs (AMD EPYC).", "BoltzTraP2, band interpolation and search for valleys (10 atoms, 15 bands, 75 irreducible k-points): 3 s on 4 vCPUs (AMD EPYC).", "Together these used 7.3 vCPU-minutes."]}}